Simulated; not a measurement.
{"formula": "La2Ir4AuSn3", "space_group": "P-4m2", "property": "orbital make-up of the electronic states", "method": {"name": "r²SCAN, with Löwdin's projections of the states", "program": "our DFT code", "known_error": "In our tests on 61 crystals, our DFT code and VASP agreed within 0.05 eV on a centre and 1 point on a share nine times in ten, but another choice of orbitals often changes a share by 10 to 60% of itself, and typically moves a centre by 0.1 eV, or by 0.3 for an early metal's d and 0.7 for a metal's p."}, "notes": ["Our DFT code projects the states on free atoms' orbitals, made orthogonal by Löwdin's method, and our own script averages over energy, so counts and shares are approximate.", "A shell's centre is the mean energy of the middle 80% of its filled states, over all its element's atoms, and its marks are the means around their 10% and 90% points. Its count includes its share of the bonds, so a formally empty shell has one too.", "Energies are from the Fermi level, and states are counted down to −12 eV, or −17 for La 5d, Sn 5s and Sn 5p. A shell may have gaps between its marks, so its centre is a mean and needn't be a level. Weight in a distant band can pull a mark far out, and the centre too.", "Densities of states are of both spins, and are converged to about 5%, except beside narrow peaks and in dips. Those at the Fermi level are averaged over about 0.1 eV, so beside a steep edge they take in its tail.", "The rest of the states lies in shells that aren't named, such as most elements' outer s, or in no orbital, as between the atoms. Most metals' empty p shells aren't projected on, so their neighbours' counts and shares take in part of that weight.", "The d shell of La is wide enough to take in part of the neighbours' states, so its weight in the filled states and at the Fermi level can be too high.", "The f shell of La is empty in the free atom, so its count is mixed in from other states, and its weight in the filled states and at the Fermi level depends much on the projection.", "These states are calculated without spin–orbit coupling, which would split Au 5d, Ir 5d and Sn 5p."], "structure": {"cell": {"a": 4.379, "c": 11.249}, "sites": [["La", "2g", 0, 0.5, 0.2558], ["Ir", "1a", 0, 0, 0], ["Ir", "1b", 0.5, 0.5, 0], ["Ir", "2g", 0, 0.5, 0.6425], ["Au", "1c", 0.5, 0.5, 0.5], ["Sn", "1d", 0, 0, 0.5], ["Sn", "2g", 0, 0.5, 0.8724]], "relaxed_in": "r²SCAN", "starting_structure": "a calculated one from the Alexandria database"}, "values": {"filled_shells": {"La 5d": {"electrons_per_atom": 2.0, "centre_eV": -2.68, "lower_mark_eV": -6.9, "upper_mark_eV": -0.5}, "La 4f": {"electrons_per_atom": 0.2, "centre_eV": -1.75, "lower_mark_eV": -4.5, "upper_mark_eV": -0.2}, "Ir 5d": {"electrons_per_atom": 8.2, "centre_eV": -2.46, "lower_mark_eV": -4.6, "upper_mark_eV": -1.0}, "Au 5d": {"electrons_per_atom": 9.6, "centre_eV": -4.79, "lower_mark_eV": -5.7, "upper_mark_eV": -2.0}, "Sn 5s": {"electrons_per_atom": 1.4, "centre_eV": -8.17, "lower_mark_eV": -9.5, "upper_mark_eV": -3.0}, "Sn 5p": {"electrons_per_atom": 2.7, "centre_eV": -3.59, "lower_mark_eV": -5.8, "upper_mark_eV": -0.9}}, "states_at_the_fermi_level_per_eV_per_atom": 0.52, "mean_states_per_eV_per_atom_in_ranges_from_the_fermi_level": {"−1.5 to 0 eV": 0.76, "−0.3 to 0 eV": 0.46, "0 to 0.3 eV": 0.54, "0 to 1.5 eV": 0.59}, "shares_at_the_fermi_level_percent": {"Ir 5d": 38, "La 5d": 20, "Sn 5p": 20, "Sn 5s": 4, "La 4f": 4, "Au 5d": 3, "the rest": 11}, "states_at_the_fermi_level_per_eV_per_atom_of_its_element": {"La 5d": 0.53, "La 4f": 0.099, "Ir 5d": 0.49, "Au 5d": 0.15, "Sn 5s": 0.076, "Sn 5p": 0.34}}, "ground_state": {"method": "r²SCAN", "program": "our DFT code", "energy_above_hull_meV_per_atom": 77, "magnetic_order": "none"}, "notes_on_the_results": {"notes": ["Within 1.5 eV of the Fermi level the density of states, per eV and atom and averaged over about 0.1 eV, is highest (1.52) at the lower end of that range. Within 1.5 eV of the Fermi level it is lowest (0.44) at +0.55 eV."]}, "run_times": {"this_property": ["Our DFT code, r²SCAN single point with density of states (10 atoms, 256 k-points, 1,350-point k-mesh for the density of states): 25 s on 16 vCPUs (AMD EPYC)."]}}